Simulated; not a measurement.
{"formula": "NaSi3BO8", "space_group": "P-1", "property": "relaxed structure and ground state", "method": {"name": "BLYP", "program": "dft", "in_general": "The crystal is relaxed with density functional theory in a plane-wave PAW code, using BLYP, a GGA functional, with spin. DFT starts from a learned potential's guess (PET-MAD or PET-OMat) where that lies near the starting structure, and from the starting structure too where the guess goes far. A few collinear magnetic orders are tried wherever a moment survives, and the relaxation keeps the starting symmetry unless such an order lowers it. All this is at 0 K, for perfectly ordered crystals, without zero-point energy, spin–orbit coupling, a Hubbard U or long-range dispersion forces."}, "values": {"volume_Å3_per_atom": 12.04, "density_g_per_cm3": 2.61, "formation_energy_eV_per_atom": -2.711, "band_gap_eV": 5.06, "least_direct_gap_eV": 5.16, "magnetic_order": "none"}, "structure": {"cell": {"a": 6.925, "b": 7.353, "c": 7.579, "alpha": 114.84, "beta": 100.96, "gamma": 106.8}, "sites": [["Na", "2i", 0.1331, 0.2619, 0.2513], ["Si", "2i", 0.2102, 0.8183, 0.1974], ["Si", "2i", 0.3226, 0.8095, 0.6013], ["Si", "2i", 0.3562, 0.559, 0.8258], ["B", "2i", 0.2231, 0.1783, 0.8496], ["O", "2i", 0.0051, 0.1446, 0.8694], ["O", "2i", 0.2124, 0.7125, 0.3502], ["O", "2i", 0.2119, 0.9511, 0.7373], ["O", "2i", 0.235, 0.6599, 0.984], ["O", "2i", 0.2748, 0.2968, 0.7391], ["O", "2i", 0.2775, 0.5842, 0.6181], ["O", "2i", 0.3821, 0.3017, 0.0679], ["O", "2i", 0.4152, 0.0608, 0.3232]], "relaxed_in": "BLYP", "starting_structure": "a measured one from the Crystallography Open Database", "before_relaxation": {"space_group": "P-1", "cell": {"a": 6.808, "b": 7.206, "c": 7.439, "alpha": 115.3, "beta": 100.71, "gamma": 106.94}, "sites": [["Na", "2i", 0.133, 0.2657, 0.2507], ["Si", "2i", 0.2097, 0.8155, 0.1962], ["Si", "2i", 0.3203, 0.8046, 0.601], ["Si", "2i", 0.3544, 0.5492, 0.8202], ["B", "2i", 0.2215, 0.1737, 0.8505], ["O", "2i", 0.0037, 0.144, 0.8714], ["O", "2i", 0.206, 0.7088, 0.3492], ["O", "2i", 0.2116, 0.9438, 0.746], ["O", "2i", 0.2336, 0.651, 0.9812], ["O", "2i", 0.2733, 0.2833, 0.7303], ["O", "2i", 0.2757, 0.5744, 0.6118], ["O", "2i", 0.3829, 0.309, 0.0718], ["O", "2i", 0.4171, 0.0601, 0.3241]]}}, "measured": ["Measured at an unlisted temperature: a = 6.808 Å, b = 7.206 Å, c = 7.439 Å, α = 115.30°, β = 100.71° and γ = 106.94° (Fleet, American Mineralogist 77, 76, 1992; COD 9001401). The relaxed volume is 6.2% larger. In the measured cell, the relaxed fractional coordinates put every atom within 0.10 Å of its measured place."], "notes_on_the_results": {"notes": ["Relaxed NaSi₃BO₈: space group P-1, 26 atoms in the primitive cell, 12.04 Å³ per atom, 2.61 g/cm³", "Neighbours: Na has 8 O (5 at 2.44 to 2.53 and 3 at 2.87 to 3.16 Å) [2 more O at 3.51 to 3.52 Å]. Si1, Si2 and Si3 have 4 O at 1.61 to 1.67 Å [SiO₄ tetrahedron, angles 103 to 115°]. B has 4 O (1 at 1.46, 1 at 1.49 and 2 at 1.50 Å). O1 has 1 B at 1.50 Å, 1 Si at 1.62 Å (B–O–Si 143°) and 2 Na at 2.53 Å. O2, O4 and O8 have 2 Si at 1.63 to 1.64 Å (136 to 158° apart) and 1 Na at 2.87 to 3.16 Å. O3 and O7 have 1 B at 1.49 to 1.50 Å, 1 Si at 1.61 to 1.63 Å (B–O–Si 134 to 143°) and 1 Na at 2.44 to 2.49 Å. O5 has 1 B at 1.46 Å and 1 Si at 1.62 Å (B–O–Si 128°). O6 has 2 Si at 1.66 and 1.67 Å (130° apart) and 1 Na at 2.53 Å. The shortest Si–Si distance is 3.01 Å, Na–B 3.07 Å, Na–Si 3.33 Å and Na–Na 3.69 Å.", "Formation energy: −2.711 eV per atom, from bcc Na (space group Im-3m), Si (space group Fd-3m), α-rhombohedral B (space group R-3m) and O₂ molecules.", "Magnetism: no moments survive from a start with parallel spins.", "Band gap (BLYP): 5.06 eV, indirect, from the zone-boundary point k = (0.5, −0.5, 0) to Γ. The least direct gap is 5.16 eV, at Γ. Here k is in the reciprocal axes of the conventional cell."]}, "run_times": {"this_calculation": ["The learned potential PET-MAD, first guess at the structure, which DFT may not use (26 atoms): 19 s on 4 vCPUs (Intel Xeon).", "BLYP single point, 2 runs (26 atoms): 7 s (36 k-points, spin-polarised) and 15 s (150 k-points) on 16 vCPUs (Intel Xeon).", "BLYP relaxation (26 atoms, 36 k-points, 7 steps): 22 s on 16 vCPUs (Intel Xeon).", "BLYP single point with band energies, 2 runs (26 atoms, 36 k-points): 12 s (bands at 29 k-points) and 29 s (bands at 125 k-points) on 16 vCPUs (Intel Xeon).", "Together these used 24 vCPU-minutes."]}}